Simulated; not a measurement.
{"formula": "KIrCl6", "space_group": "C2/c", "property": "magnetic ordering temperature, exchange couplings and magnons", "method": {"name": "r²SCAN+rVV10 fit to collinear orders' energies, with a classical Monte Carlo", "program": "The DFT code and UppASD 6.0.2", "known_error": "On insulators in our tests, it came within a quarter of the measured ordering temperature for 8 of 17, and was mostly too high."}, "notes": ["The couplings are from the energies of collinear orders, with the relaxed crystal held. 14 runs were made, in cells of up to 32 atoms. The k-meshes have 24 to 48 points.", "The magnons are from linear spin-wave theory without anisotropy.", "The Curie–Weiss temperature is much rougher than an ordering temperature, and can have the wrong sign where couplings compete.", "A coupling's neighbours are the number of such pairs that an atom of its first site has, on average.", "With the same couplings, quantum spins S would have mean-field and Curie–Weiss temperatures (S + 1)/S times as large as these classical ones.", "The values leave out spin–orbit coupling.", "The remaining notes are on the crystal's structure and ground state.", "The ground state's band edges weren't searched for again with spin–orbit coupling, so its gap with that may be too wide. The ground state's two gaps alone don't show whether spin–orbit coupling has inverted the bands.", "Without a U, the gap in r²SCAN+rVV10 of a compound with moments on an open d shell can be several times too narrow.", "The magnetic orders were compared without spin–orbit coupling, which is strong on Ir, and can change which is lowest.", "r²SCAN+rVV10 can choose the wrong magnetic order, or give one to a crystal that really has none."], "caution": "The crystal's structure or ground state is in some doubt; see the notes after the results.", "structure": {"cell": {"a": 9.379, "b": 8.032, "c": 11.067, "beta": 97.95}, "sites": [["K", "4e", 0, 0.4943, 0.25], ["Ir", "4c", 0.25, 0.25, 0], ["Cl", "8f", 0.0244, 0.1739, 0.9154], ["Cl", "8f", 0.1792, 0.4753, 0.5151], ["Cl", "8f", 0.1921, 0.1896, 0.193]], "relaxed_in": "r²SCAN+rVV10", "starting_structure": "a calculated one from the Alexandria database"}, "values": {"neel_temperature_K": 79, "mean_field_temperature_K": 118, "curie_weiss_temperature_K": -102, "model_keeps_the_order": true, "magnon_bandwidth_meV": 33, "fastest_magnon_speed_km_per_s": 20, "slowest_magnon_speed_km_per_s": 9.8, "mean_spins_with_what_they_induce_μB": {"Ir": 2.0}, "chief_couplings": [{"pair": "Ir–Ir", "distance_Å": 6.17, "neighbours": 2, "spins": "opposed", "J_meV": -9.1}, {"pair": "Ir–Ir", "distance_Å": 6.17, "neighbours": 2, "spins": "opposed", "J_meV": -3.4}, {"pair": "Ir–Ir", "distance_Å": 6.74, "neighbours": 2, "spins": "opposed", "J_meV": -2.1}, {"pair": "Ir–Ir", "distance_Å": 6.84, "neighbours": 4, "spins": "parallel", "J_meV": 0.5}, {"pair": "Ir–Ir", "distance_Å": 7.73, "neighbours": 2, "spins": "opposed", "J_meV": 0.31}]}, "ground_state": {"method": "r²SCAN+rVV10", "program": "dft", "energy_above_hull_meV_per_atom": 23, "magnetic_order": "antiferromagnetic"}, "notes_on_the_results": {"notes": ["They are fitted to E = −Σ J e·e over pairs of unit vectors, so a positive J favours parallel spins. There are 6 couplings, out to 8.0 Å, which take in those of longer bonds. Of the couplings, 1 is too small to tell from none, and taken as none. The fit misses the energies by 0.23 meV per spin, where those energies span 29 meV per spin.", "All of one atom's couplings add up to: Ir +30.5 meV. In such a sum each counts as positive where it favours this order. In the model, parallel spins lie 28 meV per spin above this order, with the structure held.", "In the model this order is stable against every small turn, so no spiral, canting or other order lies lower.", "The remaining notes are on the crystal's structure and ground state.", "By the formula's charges, its Ir has four 5d electrons, and in an octahedron spin–orbit coupling usually leaves such an ion with no moment (J = 0). So the real crystal may well have no moments on Ir, and no order of them. In our tests K₂OsBr₆ and Ba₂YIrO₆ kept their moments even with the coupling, though both are really non-magnetic (Warzanowski et al., doi:10.1103/PhysRevB.108.125120, 2023; and Hammerath et al., arXiv:1707.06027, 2017)."]}, "run_times": {"this_property": ["r²SCAN+rVV10 single point, 14 runs (spin-polarised): from 6 s (16 atoms, 48 k-points) to 34 s (32 atoms, 24 k-points) on 16 vCPUs, summing to 5.2 min.", "UppASD, classical Heisenberg Monte Carlo temperature scan with the model's ground state and spin waves (4 spins and 24 couplings per cell, supercells of some thousands of spins): 25 s on 16 vCPUs (AMD EPYC).", "Together these used 89 vCPU-minutes."]}}